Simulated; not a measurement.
{"formula": "Ni3PtSi2", "space_group": "P4mm", "property": "band gap", "method": {"name": "HSE06, without phonons or spin–orbit coupling, but for the values that name the coupling", "program": "dft", "known_error": "In our tests HSE06 closed several narrow gaps, of up to 0.3 eV, and an optical one of 0.75 eV. A zero can also be false where the real crystal has a lower symmetry."}, "structure": {"cell": {"a": 3.483, "c": 5.94}, "sites": [["Ni", "1a", 0, 0, 0], ["Ni", "2c", 0.5, 0, 0.3572], ["Pt", "1b", 0.5, 0.5, 0.7273], ["Si", "1a", 0, 0, 0.6158], ["Si", "1b", 0.5, 0.5, 0.1147]], "relaxed_in": "r²SCAN", "starting_structure": "a calculated one from the Open Quantum Materials Database"}, "values": {"band_gap_eV": 0.0, "band_gap_with_spin_orbit_eV": 0.0}, "ground_state": {"method": "r²SCAN", "program": "dft", "energy_above_hull_meV_per_atom": 30, "band_gap_eV": 0.0, "band_gap_with_spin_orbit_eV": 0.0, "magnetic_order": "none"}, "notes_on_the_results": {"notes": ["When HSE06 is made self-consistent with spin–orbit coupling, there is still no gap."]}, "run_times": {"this_property": ["HSE06 single point with band energies (6 atoms, 216 k-points, bands at 7 k-points): 14 s on 16 vCPUs (AMD EPYC).", "r²SCAN+SOC single point with band energies (6 atoms, 384 k-points, with a search for the band edges over many further k-points): 7 s on 16 vCPUs (AMD EPYC).", "HSE06+SOC single point with band energies (6 atoms, 216 k-points, bands at 1 k-point): 92 s on 16 vCPUs (AMD EPYC).", "Together these used 30 vCPU-minutes."]}}